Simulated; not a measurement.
{"formula": "Ba4Sr3Ca4", "space_group": "C2/m", "property": "relaxed structure and formation energy", "method": {"name": "r²SCAN", "program": "dft", "known_error": "On alloys and other crystals with few anions or none in our tests, it missed measured formation enthalpies by 0.05 eV per atom and volumes by 1.5% on average. Its competing phases and elements may have used any of our builds. Put on one zero, their energies agreed within 0.13 meV per atom in nine of ten, but about one magnetic run in fifty ended in another state."}, "notes": ["A learned potential took the relaxation's first steps, and DFT finished it. No distortion of lower symmetry was looked for, except any that an order of spins or orbitals brings, so the crystal may be unstable against one.", "The hull is built from a list of measured and predicted phases of these elements, in the same method. Most of those were relaxed by a learned potential and then loosely by DFT, which in a few left the potential's cell as it was.", "The states at the Fermi level are averaged over about 0.1 eV.", "A label such as Ba1 counts that element's sites, in the structure's order.", "The formation energy is relative to bcc Ba, fcc Sr (ferromagnetic in r²SCAN, unlike the real metal; the moments lower that metal by about 8 meV per Sr atom) and fcc Ca.", "Our list of phases has no other structure of this formula, so none was compared."], "caution": "Some of these results are doubtful; see the notes after them.", "structure": {"cell": {"a": 43.434, "b": 6.659, "c": 4.082, "beta": 92.17}, "sites": [["Ba", "4i", 0.0892, 0, 0.7145], ["Ba", "4i", 0.2735, 0, 0.1641], ["Sr", "2a", 0, 0, 0], ["Sr", "4i", 0.3645, 0, 0.9152], ["Ca", "4i", 0.1807, 0, 0.4485], ["Ca", "4i", 0.457, 0, 0.6584]], "relaxed_in": "r²SCAN", "before_relaxation": {"source": "a calculated one from the Alexandria database", "space_group": "C2/m", "cell": {"a": 42.163, "b": 6.685, "c": 4.063, "beta": 94.1}, "sites": [["Ba", "4i", 0.09, 0, 0.7044], ["Ba", "4i", 0.274, 0, 0.1822], ["Sr", "2a", 0, 0, 0], ["Sr", "4i", 0.3657, 0, 0.9075], ["Ca", "4i", 0.1809, 0, 0.4297], ["Ca", "4i", 0.4569, 0, 0.6496]]}}, "values": {"formation_energy_eV_per_atom": 0.019, "energy_above_hull_meV_per_atom": 32, "cohesive_energy_eV_per_atom": 1.97, "band_gap_eV": 0.0, "states_at_fermi_level_per_eV_per_atom": 0.96, "unenhanced_sommerfeld_coefficient_mJ_per_K2_per_mol_of_atoms": 2.25, "density_g_per_cm3": 2.74, "volume_Å3_per_atom": 53.63, "magnetic_order": "antiferromagnetic", "kind_of_order_is_decided_in_this_method": true, "net_moment_μB_per_formula_unit": 0.0, "dimensions_of_bonding": 3, "is_polar": false, "nearest_neighbours_Å": {"Ca–Ca": 4.0, "Sr–Ca": 4.04, "Ba–Ba": 4.08, "Sr–Sr": 4.08}, "neighbours": {"Ba1": "2 Ba at 4.08 Å, 6 Sr (3 at 4.09 to 4.14 and 3 at 4.70 to 4.76 Å) and 5 Ca (2 at 4.15, 1 at 4.16 and 2 at 4.70 Å)", "Ba2": "6 Ba (2 at 4.08, 2 at 4.10 and 2 at 4.82 Å), 1 Sr at 4.12 Å and 5 Ca (2 at 4.16, 1 at 4.23 and 2 at 4.65 Å)", "Sr1": "4 Ca at 4.04 Å, 2 Sr at 4.08 Å and 4 Ba (2 at 4.09 and 2 at 4.76 Å) [4 more Ca at 4.71 Å]", "Sr2": "2 Sr at 4.08 Å, 3 Ca (2 at 4.12 and 1 at 4.19 Å) and 5 Ba (1 at 4.12, 2 at 4.14 and 2 at 4.70 Å) [2 more Ca at 4.70 Å]", "Ca1": "2 Ca at 4.08 Å, 2 Sr at 4.12 Å and 6 Ba (3 at 4.16, 1 at 4.23 and 2 at 4.65 Å)", "Ca2": "3 Ca (1 at 4.00 and 2 at 4.08 Å), 3 Sr (2 at 4.04 and 1 at 4.19 Å) and 4 Ba (2 at 4.15 and 2 at 4.70 Å) [1 more Ca at 4.58 Å]"}, "lowest_mixture_of_other_formulas": [{"formula": "Ba13Sr2", "space_group": "P-1", "share_of_atoms": 0.42, "formation_energy_eV_per_atom": -0.022, "structure_is_from": "Alexandria"}, {"formula": "Sr2Ca", "space_group": "P-3m1", "share_of_atoms": 0.325, "formation_energy_eV_per_atom": -0.01, "structure_is_from": "our own calculations"}, {"formula": "Ca", "share_of_atoms": 0.255}], "energy_above_that_mixture_meV_per_atom": 32}, "notes_on_the_results": {"notes": ["The relaxed crystal is itself among the listed phases, one from Alexandria.", "Only some starts reach its moments, and DFT often gives such a metal moments that the real one lacks, so this one's may not be real.", "In its magnetic order, a distortion strains the crystal by up to 2.7% and shifts atoms by up to 0.03 Å, which is averaged out in the structure that is given."]}, "run_times": {"relaxation_and_ground_state": ["The learned potential PET-MAD, first guess at the structure, which DFT may not use (11 atoms): 14 s on 4 vCPUs (AMD EPYC).", "r²SCAN single point, 3 runs (11 atoms): from 20 s (84 k-points, light settings) to 76 s (30 k-points, spin-polarised) on 4 vCPUs, summing to 2.0 min.", "r²SCAN single point, 12 runs (light settings): from 8 s (11 atoms, 96 k-points) to 4.9 min (22 atoms, 54 k-points, spin-polarised) on 16 vCPUs (AMD EPYC), summing to 14 min.", "r²SCAN relaxation, 4 runs: from 20 s (11 atoms, 70 k-points, 5 steps) to 3.3 min (22 atoms, 40 k-points, spin-polarised, 7 steps) on 16 vCPUs (AMD EPYC), summing to 6.7 min.", "r²SCAN single point with band energies (22 atoms, 84 k-points, bands at 157 k-points, spin-polarised): 6.3 min on 16 vCPUs (AMD EPYC).", "Together these used 7.4 vCPU-hours."]}}